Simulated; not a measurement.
{"material": "amorphous Ni₅₂W₃₆N₁₂", "nominal_atomic_percent": {"N": 12.0, "Ni": 52.0, "W": 36.0}, "how_its_cells_were_made": "The learned potential PET-MAD-S 1.6 cooled 6 melts of about 100 atoms (starting temperature 3500 to 4000 K) at 78 to 87 K/ps, with its pressure corrected to DFT's, to 45% of their starting temperature, and then to 300 K in a few ps. VASP, in r²SCAN at one k-point, without spin, then relaxed each glass's atoms and volume at 0 K. Springs keep nitrogen atoms from pairing while a cell is hot, so a real melt might lose that nitrogen as gas. So fast a quench leaves more disorder than a real glass has, and the composition may really crystallise or unmix.", "cell": "Number 1 of 5. One cell's values scatter about the glass's.", "atoms_in_the_cell": {"N": 12, "Ni": 52, "W": 36}, "structure": {"method": "A learned potential's quench, relaxed in r²SCAN by VASP.", "cubic_cell_side_angstrom": 10.693, "positions_angstrom": {"N": [[6.8, 4.93, 5.42], [2.36, 9.78, 5.45], [8.68, 5.52, 8.45], [10.41, 2.96, 5.03], [0.96, 5.0, 6.46], [1.43, 2.82, 9.73], [8.96, 7.37, 6.51], [1.53, 7.39, 5.1], [5.78, 6.97, 9.69], [5.61, 2.53, 5.57], [3.04, 0.42, 7.44], [2.23, 0.53, 0.04]], "Ni": [[1.86, 4.78, 9.99], [3.72, 8.51, 0.5], [2.84, 5.23, 4.31], [3.46, 0.28, 1.56], [9.17, 2.24, 9.39], [2.04, 6.94, 0.99], [5.61, 4.12, 0.78], [5.11, 1.41, 9.22], [3.92, 6.92, 2.59], [5.23, 8.04, 6.66], [7.32, 1.65, 7.65], [0.34, 3.42, 8.3], [1.9, 2.27, 2.69], [8.66, 7.18, 0.42], [10.34, 8.28, 1.92], [5.35, 10.07, 5.27], [0.56, 5.8, 8.19], [2.46, 8.89, 2.51], [9.51, 10.43, 3.0], [9.58, 4.78, 9.95], [4.22, 2.61, 2.25], [0.72, 9.17, 8.55], [5.45, 0.93, 3.29], [4.66, 8.35, 8.91], [7.65, 7.55, 2.77], [9.64, 9.39, 10.29], [1.01, 0.12, 2.36], [5.95, 7.8, 4.36], [3.6, 4.12, 7.1], [9.18, 8.36, 4.28], [4.51, 3.83, 9.22], [1.25, 6.74, 3.29], [2.95, 8.94, 7.22], [6.8, 5.46, 3.58], [6.75, 3.04, 9.5], [7.7, 5.3, 1.42], [9.66, 0.82, 0.81], [9.17, 10.64, 5.35], [6.79, 3.16, 2.89], [5.78, 1.71, 0.81], [4.78, 4.75, 2.94], [2.56, 2.11, 8.19], [4.91, 6.0, 8.08], [7.77, 6.52, 5.41], [8.49, 3.87, 7.71], [0.21, 7.29, 10.18], [10.24, 8.85, 6.5], [0.5, 1.18, 4.49], [6.16, 10.22, 7.85], [7.27, 9.86, 3.83], [5.44, 10.05, 0.06], [7.55, 0.96, 2.2]], "W": [[1.66, 3.08, 5.95], [9.32, 5.92, 3.35], [4.07, 5.92, 10.55], [1.28, 9.45, 0.35], [3.06, 0.5, 4.13], [3.09, 2.46, 0.11], [3.32, 10.4, 9.29], [7.5, 0.53, 10.06], [3.43, 8.17, 4.78], [0.56, 4.17, 3.61], [2.38, 7.41, 9.16], [6.11, 3.83, 7.0], [0.26, 3.09, 0.75], [7.15, 8.53, 9.42], [7.22, 1.5, 4.95], [10.58, 6.48, 5.64], [7.88, 9.41, 1.31], [7.6, 8.93, 6.3], [0.74, 9.28, 4.29], [9.71, 1.99, 6.65], [8.1, 3.05, 0.79], [9.07, 10.43, 8.05], [9.22, 7.43, 8.48], [3.93, 3.01, 4.62], [1.17, 0.19, 6.73], [8.48, 3.9, 4.96], [0.01, 5.61, 1.24], [7.09, 5.47, 9.55], [6.01, 7.33, 1.06], [4.72, 1.23, 6.8], [5.05, 9.31, 2.61], [9.49, 2.26, 2.99], [4.95, 5.81, 5.5], [2.56, 6.35, 6.7], [0.51, 0.91, 9.43], [2.59, 4.61, 1.87]]}}, "density": {"method": "The volume that VASP's r²SCAN gave after the learned potential's quench.", "known_error": "Against 31 measured amorphous metals it was 3% high on average, and its root-mean-square error in a change was 9%.", "g_per_cm3": 13.4}, "resistivity": {"method": "Calculated by the Kubo–Greenwood formula, in r²SCAN without spin, by our plane-wave PAW DFT code, at 500 eV on a shifted 3×3×3 mesh. The formula's delta function is broadened to a half-width of 0.1 eV at 1/e of its height. The conductivity is averaged over the axes. The structure is VASP's relaxed one, with no thermal motion, so the temperature enters only by the Fermi function. Spin–orbit coupling, localisation beyond the cell, and a real sample's impurities, voids and surfaces are left out.", "known_error": "It narrowly missed our bar on 93 measured amorphous metals with under 40% of Mn, Fe and Co. It was about 10% low on average, and the root-mean-square error of the logarithm was 26% (32% among films), against 53% for one constant. By a split made afterwards, the 71 that are based on transition metals give 21% against 28%, with 83% of clearly different pairs in the right order, where our bar is 85%. All ten that measure over 300 µΩ cm came out at 0.4 to 0.7 of that. Only one of the 93 held nitrogen, and none was a boride or phosphide of an early transition metal.", "cautions": ["Some of these results are doubtful; see the notes after them."], "at_300_k_microohm_cm": 168.0, "at_other_broadenings_microohm_cm": {"0.05 eV": 184.0, "0.2 eV": 158.0, "0.4 eV": 151.0}, "notes_on_the_results": {"cautions": ["In this cell, the program found no broadening at which the conductivity is level at 300 K.", "Among the checked alloys that were calculated at 100 to 200 µΩ cm, one constant did as well as this method (22%), so a small difference from another such alloy may not be real."]}}, "density_of_states": {"method": "Our sums over the same levels, in r²SCAN without spin, by our plane-wave PAW DFT code, each broadened by exp(−x²/s²) with s = 0.15 eV, and counting both spins.", "known_error": "It wasn't checked against measurements. A measured Sommerfeld coefficient is larger than the bare one, by the electrons' coupling to vibrations and spins.", "at_the_fermi_level_per_ev_and_atom": 0.72}, "run_times": ["r²SCAN ground state and Kubo–Greenwood sums in our DFT code (100 atoms): 219 s on 16 vCPUs (AMD EPYC)."]}